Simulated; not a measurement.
{"formula": "La2Ag2O2TeSe", "space_group": "P4mm", "property": "piezoelectric response", "method": {"name": "r²SCAN, from the Berry phases and stresses of strained cells, the Born charges and the vibrations at Γ, at 0 K", "program": "dft", "known_error": "In our tests of r²SCAN on three crystals like wurtzite, d₃₃ was 2 to 20% from the measured one, and a soft crystal's coefficients, or those whose electrons' and atoms' parts largely cancel, can be much further off."}, "notes": ["The coefficients are the independent ones of one domain, in Voigt's notation, with x along a and y in the plane of a and b. e is for a held strain, and d for a free crystal. Both change sign in the inverted crystal.", "The values leave out spin–orbit coupling.", "The remaining notes are on the crystal's structure and ground state.", "r²SCAN puts Cu's and Ag's filled d levels too high, so such a compound's gap is typically 0.6 to 1.1 eV too narrow, and can close.", "With spin–orbit coupling a gap in r²SCAN is usually too narrow, so it needn't be nearer the real one than the gap without."], "caution": "Some of these results are doubtful; see the notes after them.", "values": {"largest_longitudinal_e_C_per_m2": 0.1, "largest_longitudinal_d_pC_per_N": 1.6, "largest_shear_d_pC_per_N": 2.6, "size_of_hydrostatic_d_pC_per_N": 0.8, "largest_longitudinal_g_mV_m_per_N": 10.6, "largest_thickness_coupling_k2_percent": 0.1, "largest_shear_thickness_coupling_k2_percent": 0.1, "largest_clamped_film_e31f_C_per_m2": 0.06, "largest_harvesting_figure_GPa": 0.02, "e_C_per_m2": {"e15": 0.08, "e31": 0.0, "e33": 0.09}, "d_pC_per_N": {"d15": 2.6, "d31": -0.4, "d33": 1.6}, "elastic_constants_GPa": {"C11": 138, "C12": 49.8, "C13": 48.8, "C33": 84.3, "C44": 31.4, "C66": 43.3}}, "structure": {"cell": {"a": 4.183, "c": 9.701}, "sites": [["Ag", "2c", 0.5, 0, 0], ["La", "1a", 0, 0, 0.3555], ["La", "1b", 0.5, 0.5, 0.5995], ["O", "2c", 0.5, 0, 0.4788], ["Te", "1a", 0, 0, 0.7943], ["Se", "1b", 0.5, 0.5, 0.1888]], "relaxed_in": "r²SCAN", "starting_structure": "a calculated one from the Open Quantum Materials Database"}, "ground_state": {"method": "r²SCAN", "program": "dft", "energy_above_hull_meV_per_atom": 3, "magnetic_order": "none"}, "notes_on_the_results": {"notes": ["The longitudinal e is largest in size along any direction 29° from c, at +0.10 C/m². Of that, +0.01 comes from the electrons with the atoms held, and +0.09 from the atoms' shifts, which follow the vibration at 183 cm⁻¹ (89% La, by kinetic energy).", "A plate's most nearly longitudinal thickness vibration has a coupling k² of up to 0.1%, with the plate's normal along c. Along it, the static permittivity with the cell held is 16.6, and the stiffness against stretching is 84 GPa. A shear thickness vibration's k² is up to 0.1%, with the normal along any direction normal to c. Its motion is along (x, y, z) = (0.00, 0.00, 1.00) if the normal lies along x, with an e of 0.08 C/m² in size and a stiffness at zero field of 31.4 GPa. The static permittivity along that normal is 22.8.", "In a film that its substrate holds in the plane, the transverse coefficient e₃₁,f, which is the charge on its faces for a stretch in the plane, is up to 0.06 C/m² in size, with the film's normal along any direction 30° from c. With that normal, e₃₁,f is −0.06 C/m² for a stretch along (x, y, z) = (0.86, 0.00, −0.50) if the normal lies between x and z, against −0.05 for one across that. Of the −0.06, +0.01 comes from the electrons with the atoms held, and −0.07 from the atoms' shifts, to which the vibration at 125 cm⁻¹ (51% La, 17% Ag, 17% Se and 14% Te, by kinetic energy) gives −0.08. The harvesting figure e₃₁,f²/ε is under 0.1 GPa.", "In size, the largest longitudinal d is 1.6 pC/N, along c. The largest voltage coefficient g of a plate with electrodes on its faces, which is d over the free crystal's permittivity, both along its normal, is 10.6 mV m/N, along c. The largest shear coefficient of any cut is 2.6 pC/N in size, with the field along any direction normal to c, and the shear in a plane that contains the field. The hydrostatic coefficient, which is the polarisation that an equal pressure on all sides gives, is 0.8 pC/N in size. For a field along the polar axis, in whichever sense gives the larger result, the least of the three principal strain coefficients is −0.4 pC/N. That is no further from zero than its error of 0.8 pC/N, so its sign isn't settled."]}, "run_times": {"this_property": ["r²SCAN DFPT Γ-point phonons, permittivity and Born charges with their ground state (8 atoms, 100 k-points, further k-points of its own for the field's response): 39 s on 16 vCPUs (AMD EPYC).", "r²SCAN single point with Berry-phase polarisation, 5 runs (8 atoms, 256 k-points): 19 to 33 s each on 4 vCPUs (AMD EPYC), summing to 2.1 min.", "Together these used 19 vCPU-minutes."]}}